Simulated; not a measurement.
{"formula": "La2OSeF2", "space_group": "R-3m", "property": "point defect", "of": {"defect": "O vacancy"}, "method": {"name": "DD-RSH-CAM supercell at one k-point, with the atoms held where r²SCAN left them after a search in PBEsol, and corrected for its size", "program": "VASP 6.6.1, with our DFT code for the band gap and the permittivities, and pydefect 0.10.1 for the correction", "known_error": "Seven anion vacancies' levels were 0.2 eV from measured ones on average."}, "notes": ["Charges from +2 to −2 were calculated, in a supercell of 84 atoms whose images lie 11.0 Å apart. There, at one mean-value k-point, away from Γ, VASP relaxed 14 defect structures with PBEsol, and then, with r²SCAN, the best at each charge that the defect held. A relaxation stops, often at its first step in the second functional, once it is predicted to gain under 4 meV more in the first or 8 meV in the second, and that gain is counted. One that runs out of steps may have up to 50 meV left. The size correction (after Kumagai and Oba) uses a static permittivity of 15.7 to 15.9 by axis.", "Each charge's spin was chosen at a k-point that splits degenerate levels, and in PBEsol unless another came close there, so a higher one may be the true one.", "In our tests on nine oxides of Zn, Cd or main-group metals, DD-RSH-CAM's gap was always wider than the measured one, by 0.7 eV on average. So this gap may be too wide, and levels may lie nearer one edge or both than is given.", "The remaining notes are on the crystal's structure and ground state.", "The gap in r²SCAN is typically 20 to 30% too narrow, by our tests."], "caution": "Some of these results are doubtful; see the notes after them.", "structure": {"cell": {"a": 4.154, "c": 44.643}, "sites": [["La", "6c", 0, 0, 0.1332], ["La", "6c", 0, 0, 0.2934], ["O", "6c", 0, 0, 0.1862], ["Se", "6c", 0, 0, 0.4207], ["F", "6c", 0, 0, 0.0358], ["F", "6c", 0, 0, 0.348]], "relaxed_in": "r²SCAN", "starting_structure": "a calculated one from the Open Quantum Materials Database"}, "values": {"host_band_gap_eV": 4.51, "stable_charges": [2, 1, -1, -2], "further_charges_may_be_stable": true, "transition_levels": [{"charges": "+2/+1", "above_valence_band_eV": 2.52, "below_conduction_band_eV": 1.99}, {"charges": "+1/-1", "above_valence_band_eV": 3.59, "below_conduction_band_eV": 0.92}, {"charges": "-1/-2", "above_valence_band_eV": 4.12, "below_conduction_band_eV": 0.39}]}, "ground_state": {"method": "r²SCAN", "program": "our DFT code", "energy_above_hull_meV_per_atom": 16, "magnetic_order": "none"}, "notes_on_the_results": {"notes": ["VASP then ran DD-RSH-CAM on five of the defect's structures and on the perfect cell, with the atoms held. Those are the states that were stable in r²SCAN or might become so, and the hybrid hasn't tested any other charge. The valence-band top is the perfect cell's highest level, moved by r²SCAN's step from its k-point to the true top, and the gap of 4.5 eV is DD-RSH-CAM's by our DFT code. DD-RSH-CAM's share of exact exchange falls from 100% at short range to 22% at long range, which is the inverse of the crystal's electronic permittivity, and is half way between at 0.4 Å.", "As the Fermi level rises through the gap, the defect's charge goes from +2 to +1, then −1, then −2. (+2/+1) lies 2.52 eV above the valence-band top and 1.99 eV below the conduction-band bottom. (+1/−1) lies 3.59 eV above the valence-band top and 0.92 eV below the conduction-band bottom. It takes more than one electron at once, but there the charge 0 lies 0.01 eV higher, so near that a negative U isn't shown. (−1/−2) lies 4.12 eV above the valence-band top and 0.39 eV below the conduction-band bottom.", "Counting from the valence-band top, the study from r²SCAN's energies, in HSE06's gap of 3.8 eV, has (+2/+1) at 2.02 eV; (+1/0) at 3.00 eV; (0/−1) at 3.04 eV; (−1/−2) at 3.48 eV. That puts (+2/+1) 1.75 eV, (+1/0) 0.76 eV, (0/−1) 0.72 eV and (−1/−2) 0.28 eV below HSE06's conduction-band bottom.", "At a charge of +2, its 4 nearest La (at first 2.37 to 2.48 Å away) move about 0.25 Å outwards. At a charge of +1, with one unpaired electron and 84% of the atoms' spin on four La, its 4 nearest La (at first 2.37 to 2.48 Å away) move about 0.15 Å outwards. At a charge of −1, with one unpaired electron and 45% of the atoms' spin on two La, its 4 nearest La (at first 2.37 to 2.48 Å away) move about 0.05 Å outwards. At a charge of −2, with two unpaired electrons and 32% of the atoms' spin on two La, its 4 nearest La (at first 2.37 to 2.48 Å away) move about 0.05 Å outwards.", "Much of the conduction-band bottom lies on La, whose 4f levels r²SCAN misplaces, so the defect's levels are less sure than usual.", "The study in r²SCAN has these doubts, which the hybrid hasn't tested. With the Fermi level at the valence-band top, F on O's site and a distant vacancy of F together cost 1.0 eV less, so there this vacancy may turn into such a pair.", "In r²SCAN another spin lay about as low at a charge of −1. The hybrid wasn't run with that spin, so such a charge may be more stable than it seems here.", "The remaining notes are on the crystal's structure and ground state.", "The crystal lies 16 meV per atom above another structure of this formula, one from OQMD in space group P6_3/m."]}, "run_times": {"this_property": ["Our DFT code, r²SCAN DFPT permittivity and Born charges with their ground state (12 atoms, 49 k-points, further k-points of its own for the field's response): 17 s on 16 vCPUs (AMD EPYC).", "Our DFT code, RPA@r²SCAN dielectric matrix at one q-point with its ground state (12 atoms, 4 k-points, 927 empty bands, 150 eV screening cutoff): 15 s on 16 vCPUs (AMD EPYC).", "Our DFT code, DD-RSH-CAM single point (12 atoms, 25 k-points): 31 s on 16 vCPUs (AMD EPYC).", "Our DFT code, DD-RSH-CAM's screened stand-in single point with band energies (12 atoms, 25 k-points, bands at 3 k-points): 36 s on 16 vCPUs (AMD EPYC).", "Our DFT code, r²SCAN single point (12 atoms, 49 k-points): 5 s on 4 vCPUs (AMD EPYC).", "Our DFT code, HSE06 single point with band energies (12 atoms, 25 k-points, bands at 3 k-points): 45 s on 16 vCPUs (AMD EPYC).", "Our DFT code, r²SCAN single point with band energies (12 atoms, 100 k-points, bands at 4 k-points): 11 s on 4 vCPUs (AMD EPYC).", "Our DFT code, r²SCAN DFPT Γ-point phonons, permittivity and Born charges with their ground state (12 atoms, 49 k-points, further k-points of its own for the field's response): 29 s on 16 vCPUs (AMD EPYC).", "pydefect, finite-size charge corrections, 20 runs: 2 to 3 s each on 4 vCPUs, summing to 47 s.", "Its runs, timed or not, include those on the perfect crystal, and the semilocal search for the defect's structures."]}}